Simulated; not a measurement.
{"formula": "Mg4Pd5Sn6", "space_group": "R3m", "property": "plasma frequency and Fermi velocity", "method": {"name": "r²SCAN", "program": "The DFT code and BoltzTraP2 26.3.1", "known_error": "In our tests on 28 metals, its plasma frequencies missed the measured ones by 13% in the median and were mostly too high, most of all in the magnets Fe and FeSn, at 1.7 and 2.6 times the measured."}, "notes": ["BoltzTraP2 interpolated the bands from 3813 irreducible k-points. The sums over the Fermi surface are at 300 K, without spin–orbit coupling. The plasma frequency is Drude's, unscreened. All electrons are taken to have one mean free path λ, which isn't calculated. Correlations that make electrons heavier are left out.", "The remaining notes are on the crystal's structure and ground state.", "r²SCAN puts grey tin, the reference for Sn, about 0.1 eV per atom too far below white tin, the metal (against the real difference in Mehl et al., arXiv:2010.07168). So a metal's formation energy can be about 0.1 eV too high for each Sn atom, as our fit to measured intermetallics also finds, with a wide scatter. That changes its energy above the hull only where elemental Sn is a competing phase."], "structure": {"cell": {"a": 4.475, "c": 54.882}, "sites": [["Mg", "3a", 0, 0, 0], ["Mg", "3a", 0, 0, 0.197], ["Mg", "3a", 0, 0, 0.3982], ["Mg", "3a", 0, 0, 0.7978], ["Pd", "3a", 0, 0, 0.0489], ["Pd", "3a", 0, 0, 0.249], ["Pd", "3a", 0, 0, 0.4478], ["Pd", "3a", 0, 0, 0.6487], ["Pd", "3a", 0, 0, 0.8473], ["Sn", "3a", 0, 0, 0.0985], ["Sn", "3a", 0, 0, 0.301], ["Sn", "3a", 0, 0, 0.4975], ["Sn", "3a", 0, 0, 0.5987], ["Sn", "3a", 0, 0, 0.6988], ["Sn", "3a", 0, 0, 0.8964]], "relaxed_in": "r²SCAN", "starting_structure": "a guess, made by putting other elements into another crystal's structure, and relaxing or resizing it with learned potentials"}, "values": {"plasma_frequency_eV": 6.06, "rms_fermi_velocity_1e5_m_per_s": 8.75, "resistivity_times_mean_free_path_1e-16_ohm_m2": 12.0, "lowest_plasma_frequency_eV": 5.33, "highest_plasma_frequency_eV": 6.39, "resistivity_times_mean_free_path_along_best_axis_1e-16_ohm_m2": 10.8, "resistivity_times_mean_free_path_along_worst_axis_1e-16_ohm_m2": 15.8}, "ground_state": {"method": "r²SCAN", "program": "dft", "energy_above_hull_meV_per_atom": 1, "magnetic_order": "none"}, "notes_on_the_results": {"notes": ["The plasma frequency is 6.39 eV in the ab plane and 5.33 along c, with a root mean square of 6.06. On their own k-mesh, these sums have 0.39 states per eV and atom at the Fermi level.", "The resistivity times λ is 10.8 × 10⁻¹⁶ Ω m² in the ab plane and 15.8 along c, with a harmonic mean of 12.0."]}, "run_times": {"this_property": ["r²SCAN single point with band energies, 15 runs (15 atoms, 169 k-points): from 14 s (bands at 30 k-points) to 2.5 min (bands at 953 k-points) on 16 vCPUs (AMD EPYC), summing to 20 min.", "BoltzTraP2, band interpolation and Boltzmann transport, 5 runs (15 atoms, 12 bands): from 7 s (72 irreducible k-points) to 22 s (1,403 irreducible k-points) on 4 vCPUs (AMD EPYC), summing to 58 s.", "BoltzTraP2, band interpolation and Boltzmann transport (15 atoms, 12 bands, 3,813 irreducible k-points): 79 s on 32 vCPUs (AMD EPYC).", "Together these used 6.0 vCPU-hours."]}}